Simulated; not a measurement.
{"step": "CH2CCHCCH* → CH2CCHCC* + H*", "face": "NiAl(110)", "about": "Part of a network of reactions for the thermal atomic layer deposition of NiAl on itself. The slab was cut from the crystal at rev-vdW-DF2's lattice (a = 2.881 Å), and is 6.2 Å thick, with its lowest 50% of atoms held and Al and Ni outermost. In rev-vdW-DF2 it had the lowest surface energy of 8 endings of 5 low-index faces that aren't polar, each in its smallest cell, at chemical potentials midway between those of the film's equilibria with its two neighbouring solids. In rev-vdW-DF2's tests of this slab with Cl, CO and an adatom, a finer k-mesh than the energies' moved an energy of adsorption by up to 0.02 eV (1.2%), a wider cell (where the site was the same) by 0.01 eV (1.1%), and more held layers by 0.04 eV (2.9%), where the percentages are of those energies' mean size.", "method": "Plane-wave PAW DFT in our DFT code. rev-vdW-DF2 made the structures and vibrations, from starts that learned potentials proposed, and r²SCAN+rVV10, optB88-vdW and RPBE are single points on those structures. optB88-vdW is close kin to rev-vdW-DF2, so their agreement shows little, and RPBE has no dispersion, so it binds large fragments too weakly. A star marks what is adsorbed. Each fragment is alone in its cell on a clean face, where a film that grows is crowded and rough. Energies are electronic, with no zero-point energy unless they say so. The slab is Al32Ni32, with its lowest 32 atoms held, in a cell of 0.94 nm² by 22.5 Å, with a dipole correction. Its k-mesh is 2×2 shifted for structures and 3×3 for energies, which are extrapolated from a Gaussian smearing of 0.2 eV. Each energy had a search for lower electronic states. rev-vdW-DF2's also tested for a magnet, and the other methods have spin only where it found one. Wavenumbers are with the slab held still, so by the reduced mass the stretch of a bond to one of its atoms is too low, by up to about half where that atom is much the lighter. Reactants and products are each at their lowest found, and apart, from runs that aren't among those timed here. Free molecules and solids were relaxed in rev-vdW-DF2 too, in cells and meshes of their own, and each method has one cutoff for them and the slab. Atoms count as bonded within 1.22 times the sum of their covalent radii plus 0.1 Å, and hollows of different stacking aren't told apart.", "search": "The learned potential PET-MAD began 18 scans and 40 guesses with the bonds half made, and refined the lowest, which it also tried at 24 other places. Another learned potential climbed from 32 copies of the lowest tops. DFT tried 2 of the lowest paths, and a lower one may exist. Moves between sites and conformers are taken to be faster than the step. One calculator jumped between all these structures, which is the likely cause of any warning on its trajectory's energy.", "known_errors": ["Against 15 barriers of small molecules on Ru, Rh, Ir and NiAl, derived from measurements (three are those of functionals that match molecular beams, one of them RPBE), the mean absolute error was 0.41 eV (46% of the mean size) in rev-vdW-DF2, 0.50 (55%) in r²SCAN+rVV10, 0.35 (39%) in optB88-vdW and 0.16 (18%) in RPBE. On average rev-vdW-DF2 put the 7 from the gas 0.56 eV (77%) too low, the 5 splittings on the surface 0.29 eV (31%) too low and the 3 recombinations 0.28 eV (22%) too high. In rev-vdW-DF2, 29 differences between them of over 0.2 eV (0.87 on average) were 58% off, and 86% had the right sign. So rev-vdW-DF2 missed our pass mark (0.2 eV and 25%, with differences under 50% off and 85% right in sign). RPBE met it. Trends between faces are barely tested. No measured case had a halogen, a precursor or a large ligand, or was on Mo or a silicide.", "A random 162 steps were searched again on PET-MAD alone, about three times as hard and from another seed. In rev-vdW-DF2 its top was over 0.1 eV lower (about 14% of a typical barrier) in 24, and that much higher in 11. Only 10 of the lower ones were converged saddles that lead to the products, and those were at most 0.5 eV lower.", "As a test of the program alone, VASP made r²SCAN+rVV10 single points on the same structures for 1099 steps of smaller fragments without spin. Its barriers differed from our DFT code's by a mean 0.004 eV (0.6% of their mean size), and by at most 0.03."], "outcome": "The top is a saddle that was converged on DFT's forces, with a negative curvature along its mode. DFT relaxations from its two sides gave the structures before and after it. Those could stop at 0.05 eV/Å, so either may be a shelf and no true minimum.", "top_above_the_reactants_eV": {"rev-vdW-DF2": 0.92, "r²SCAN+rVV10": 0.95, "optB88-vdW": 0.94, "RPBE": 1.03, "range": "0.11 eV, 11% of their mean size (0.03 eV without RPBE)"}, "top_above_the_free_molecule_eV": {"rev-vdW-DF2": -2.04, "r²SCAN+rVV10": -2.51, "optB88-vdW": -1.86, "RPBE": -0.51, "range": "2.00 eV, 116% of their mean size (0.65 eV without RPBE)", "signs": "agree"}, "reaction_energy_eV": {"rev-vdW-DF2": 0.18, "r²SCAN+rVV10": 0.12, "optB88-vdW": 0.19, "RPBE": 0.28, "range": "0.16 eV, 83% of their mean size (0.07 eV without RPBE)", "signs": "agree"}, "rates": {"about": "By transition-state theory, at kT/h over the highest in free energy of the top and the two sides, with no tunnelling, diffusion or count of equivalent paths. Where two fragments meet, a constant is per site, and is to be multiplied by both coverages. The adsorbate's atoms vibrate harmonically on a rigid slab, with imaginary modes and those under 50 cm⁻¹ raised to that, which understates the entropy of what is loosely bound.", "°C": [200, 300, 400], "forward": {"rev-vdW-DF2_zero_point_change_to_the_top_eV": -0.13, "rev-vdW-DF2_prefactor_over_the_top_at_300_°C_per_s": "9.6e+12", "log10_rate_constant_per_s": {"rev-vdW-DF2": [4.5, 6.0, 7.1], "r²SCAN+rVV10": [4.1, 5.7, 6.9], "optB88-vdW": [4.3, 5.9, 7.0], "RPBE": [3.4, 5.1, 6.3], "range": [1.1, 0.9, 0.8], "range_without_RPBE": [0.4, 0.3, 0.2]}}, "backward": {"rev-vdW-DF2_zero_point_change_to_the_top_eV": -0.02, "rev-vdW-DF2_prefactor_over_the_top_at_300_°C_per_s": "1.0e+13", "log10_rate_constant_per_s": {"rev-vdW-DF2": [5.2, 6.6, 7.6], "r²SCAN+rVV10": [4.3, 5.8, 6.9], "optB88-vdW": [5.2, 6.6, 7.6], "RPBE": [5.2, 6.6, 7.6], "range": [0.9, 0.8, 0.7], "range_without_RPBE": [0.9, 0.8, 0.7]}}, "from_the_gas": {"about": "Of an ideal gas that is trapped at every collision, and then either leaves or takes this step, on 15 sites a nm².", "collisions_per_site_and_s_at_10_Pa": [10000.0, 9200.0, 8500.0], "log10_chance_per_collision": {"rev-vdW-DF2": [0.0, 0.0, 0.0], "r²SCAN+rVV10": [0.0, 0.0, 0.0], "optB88-vdW": [0.0, 0.0, 0.0], "RPBE": [-0.8, -1.7, -2.4], "range": [0.8, 1.7, 2.4], "range_without_RPBE": [0.0, 0.0, 0.0]}}}, "in_rev-vdW-DF2": {"apart": {"CH2CCHCCH*": "C to 1 Al and 2 Ni; C to 1 Al and 1 Ni (×2); C to 1 Al; C to 1 Ni", "CH2CCHCC*": "C to 1 Al and 2 Ni; C to 1 Al and 1 Ni (×2); C to 1 Al; C to 1 Ni", "H*": "H to 1 Al and 2 Ni"}, "along_the_path": {"before": {"eV_against_the_top_on_the_structures_mesh": -0.91, "parting_C1–H2_Å": 1.1, "bonded": "C to 1 Al and 2 Ni; C to 1 Al and 1 Ni (×2); C to 1 Al; C to 1 Ni"}, "top": {"eV_against_the_top_on_the_structures_mesh": 0.0, "parting_C1–H2_Å": 1.61, "bonded": "C to 1 Al and 2 Ni; H to 1 Ni; C to 1 Al and 1 Ni (×2); C to 1 Al; C to 1 Ni"}, "after": {"eV_against_the_top_on_the_structures_mesh": -0.72, "parting_C1–H2_Å": 3.05, "bonded": "C to 1 Al and 2 Ni; H to 1 Al and 2 Ni; C to 1 Al and 1 Ni (×2); C to 1 Al; C to 1 Ni"}}, "at_the_top": {"bonds_to_the_slab_Å": {"C1–Al(s)": [2.0], "C1–Ni(s)": [2.0, 2.13], "H2–Ni(s)": [1.51], "C3–Ni(s)": [1.94], "C3–Al(s)": [2.24], "C4–Al(s)": [2.25], "C6–Al(s)": [2.02], "C6–Ni(s)": [2.12], "C7–Ni(s)": [2.14]}, "own_bonds_Å": {"C1–C3": 1.36, "C3–C4": 1.39, "C4–H5": 1.1, "C4–C6": 1.47, "C6–C7": 1.41, "C7–H8": 1.1, "C7–H9": 1.09}, "bader_charge_e": -2.21, "bader_charges_e": {"C1": -0.79, "H2": -0.04, "C3": -0.45, "C4": -0.22, "H5": 0.06, "C6": -0.67, "C7": -0.15, "H8": 0.02, "H9": 0.02}, "work_function_eV": {"clean": 4.89, "with_it": 4.43}, "d_band_centre_of_the_bonded_atoms_when_clean_eV": -1.53, "largest_move_of_a_slab_atom_Å": 0.25, "wavenumbers_cm-1": "820i 170 207 242 289 323 353 368 405 448 500 532 627 734 780 895 914 1044 1131 1213 1327 1438 1541 1806 2978 2985 3053", "structure_Å": "C1 0.00 0.00 1.10; H2 1.16 1.07 1.43; C3 0.38 -1.26 1.42; C4 1.36 -2.07 2.00; H5 1.95 -1.70 2.85; C6 1.47 -3.47 1.58; C7 2.50 -4.30 2.06; H8 3.25 -3.91 2.75; H9 2.32 -5.37 2.15; Al(s) -1.49 0.88 0.11; Ni(s) -0.69 -1.56 -0.17; Ni(s) 1.23 1.05 -0.08; Al(s) 2.04 -1.47 -0.07; Al(s) 0.17 -3.91 0.10; Ni(s) 2.81 -3.85 -0.02"}}, "notes": ["No barrier was sought between the gas and its adsorbed state."], "run_times": ["a search for a fragment's poses with the learned potential PET-MAD (73 atoms): 447 s on 16 vCPUs (AMD EPYC).", "a search for a step's saddles with the learned potential PET-MAD (73 atoms): 368 s on 16 vCPUs (AMD EPYC).", "rev-vdW-DF2 search for a saddle and its ends in our DFT code, with the learned potential PET-MAD choosing the steps (73 atoms): 527 s on 16 vCPUs (AMD EPYC).", "rev-vdW-DF2 relaxation of a slab in our DFT code (64 atoms): 23 s on 16 vCPUs (AMD EPYC).", "rev-vdW-DF2 single point on a slab in our DFT code, with a search for lower electronic states, 3 runs (64 to 73 atoms): 11 to 224 s each on 16 vCPUs (AMD EPYC).", "r²SCAN+rVV10 single point on a slab in our DFT code, with a search for lower electronic states, 2 runs (64 to 73 atoms): 71 to 125 s each on 16 vCPUs (AMD EPYC).", "optB88-vdW single point on a slab in our DFT code, with a search for lower electronic states, 2 runs (64 to 73 atoms): 18 to 39 s each on 16 vCPUs (AMD EPYC).", "RPBE single point on a slab in our DFT code, with a search for lower electronic states, 2 runs (64 to 73 atoms): 17 to 30 s each on 16 vCPUs (AMD EPYC).", "searches for saddles and their ends with a learned potential, and not DFT (73 atoms): 17 s on one shared H100.", "rev-vdW-DF2 force constants of an adsorbate by finite differences in our DFT code, 2 runs (73 atoms): 299 to 301 s each on 16 vCPUs (AMD EPYC, Intel Xeon)."]}